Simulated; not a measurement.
{"formula": "CaSi2O5", "space_group": "C2/c", "property": "electronic permittivity and Born charges", "method": {"name": "HSE06 perturbation theory, with the ions held, on the structure from r²SCAN", "program": "dft", "known_error": "In our tests of HSE06 on 19 crystals without moments, the electronic permittivity was typically 2% from the measured one, and at worst 35% too low."}, "notes": ["The indices and the reflectance, at normal incidence, hold well below the gap and above the vibrations, and the polarisability is by Clausius and Mossotti's relation. A single permittivity is a mean over directions, and the single index and the reflectance follow from the mean electronic permittivity. The principal indices are listed lowest first, and the birefringence is their spread.", "Tensors have x along a and y in the plane of a and b, and a Born tensor is that of the atom at its site's listed position, with a row for each direction of the field. An element's sites are numbered in the structure's order.", "The structure's stability wasn't tested in HSE06.", "The remaining notes are on the crystal's structure and ground state.", "The gap in r²SCAN is typically 20 to 30% too narrow, by our tests."], "structure": {"cell": {"a": 6.355, "b": 8.393, "c": 6.561, "beta": 113.35}, "sites": [["Ca", "4e", 0, 0.3286, 0.25], ["Si", "4a", 0, 0, 0], ["Si", "4e", 0, 0.6858, 0.25], ["O", "4e", 0, 0.0593, 0.25], ["O", "8f", 0.0958, 0.2003, 0.6037], ["O", "8f", 0.1977, 0.4332, 0.9129]], "relaxed_in": "r²SCAN", "starting_structure": "a guess, made by putting other elements into another crystal's structure, and relaxing or resizing it with learned potentials"}, "values": {"electronic_permittivity": 3.02, "refractive_index": 1.74, "principal_refractive_indices": [1.716, 1.737, 1.762], "birefringence": 0.046, "reflectance_below_the_gap": 0.073, "electronic_polarisability_Å3_per_formula_unit": 7.72, "electronic_permittivity_tensor": [[2.97, 0, 0.03], [0, 3.11, 0], [0.03, 0, 2.99]], "born_charges_e": [{"site": "Ca", "mean": 2.43, "tensor": [[2.38, 0, 0.07], [0, 2.61, 0], [0.06, 0, 2.29]]}, {"site": "Si1", "mean": 4.09, "tensor": [[4.06, 0.31, -0.08], [0.24, 4.09, 0.04], [0.22, 0.02, 4.12]]}, {"site": "Si2", "mean": 3.23, "tensor": [[3.1, 0, 0.27], [0, 3.47, 0], [-0.03, 0, 3.13]]}, {"site": "O1", "mean": -1.98, "tensor": [[-1.61, 0, 0.53], [0, -1.89, 0], [0.44, 0, -2.45]]}, {"site": "O2", "mean": -1.94, "tensor": [[-1.77, 0.18, 0.13], [0.18, -2.22, -0.4], [0.15, -0.4, -1.83]]}, {"site": "O3", "mean": -1.95, "tensor": [[-2.2, -0.44, -0.53], [-0.37, -1.92, -0.23], [-0.49, -0.26, -1.72]]}]}, "ground_state": {"method": "r²SCAN", "program": "dft", "energy_above_hull_meV_per_atom": 61, "magnetic_order": "none"}, "notes_on_the_results": {"notes": ["The remaining notes are on the crystal's structure and ground state.", "The crystal's relaxation began in space group P-1 with 16 atoms in the primitive cell, and ended within 0.03 Å of the higher symmetry of space group C2/c."]}, "run_times": {"this_property": ["HSE06 single point (16 atoms, 18 k-points): 17 s on 16 vCPUs (Intel Xeon).", "HSE06 DFPT permittivity and Born charges with their ground state (16 atoms, 18 k-points, further k-points of its own for the field's response): 63 s on 16 vCPUs (Intel Xeon).", "Together these used 21 vCPU-minutes."]}}